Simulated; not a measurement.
{"subject": "A step of wet etching: the Ge–Si bond of GeH₂(SiH₃)–SiH₃, attacked in water by F⁻, with 6 further water molecules", "context": "The cluster is a free molecule that stands for one site of SiGe, with no lattice to hold it. The etchant is met in ammonium fluoride and buffered HF. Clusters and etchants are crossed systematically, so this needn't be a workable etch, and one step's rate isn't a film's etch rate.", "cluster_smiles": "[SiH3][GeH2:1][SiH3:2]", "etchant_smiles": "[F-:3]", "numbered_atoms": "1 is the centre, 2 leaves it, and 3 or an atom like it attacks. Protons on N, O, S and halogens are free to move, so the names are of the starting forms.", "total_charge": -1, "method": {"search": "A learned potential (OrbMol-v2), with a correction for the solvent that we fitted to DFT, searched at random for the complexes, intermediates and saddles, with protons passing directly or by way of the other molecules. It kept only paths on which the named etchant breaks the named bond, though a water may bind the centre too, and which leave the cluster's other bonds whole. So an attack by another of the molecules, on another bond or on a capping group may be faster. Most of that search ran on a quicker network that we taught to copy the potential, which then refined the lowest. All structures are closed shells, so no path by way of radicals, or of the solid's own electrons and holes, was searched.", "structures_and_vibrations": "B3LYP-D4 in PySCF, in a C-PCM continuum of water with SMD's radii (but at least 2 Å for metals), then converged the lowest candidates, followed each saddle downhill to both its ends by relaxations in short steps, and gave the vibrations, by differences of its forces. Its basis is def2-SVP on H to F, and def2-TZVP on heavier atoms without the main groups' f functions, with diffuse functions on N, chalcogens and halogens. Every structure, vibration and energy here is from DFT or beyond. ", "energies": "Final energies are single points by PySCF, in the def2-TZVPD basis with density fitting, in SMD's continuum of water at 25 °C, with SMD18's radii for Br and I and at least 2 Å for each metal. Elements past Kr have def2's scalar-relativistic core potentials, and there is no other relativity, no spin–orbit coupling and no counterpoise correction. The second continuum is C-PCM, with 1.2 times the van der Waals radii (1.32 Å for H, and at least 2.4 Å for metals) and no surface tensions. The values in a vacuum are on the same structures. There most ions with two or more negative charges don't bind their last electrons, which only the basis holds in. CCSD(T) is a composite estimate of its basis limit in a vacuum, with ωB97M-V's solvation energy added: Hartree–Fock in quadruple zeta, MP2's correlation extrapolated from triple and quadruple zeta (both by PySCF), and Psi4's DLPNO-CCSD(T) less its local MP2 in triple zeta, with its normal cut-offs, but for a tight one on pairs and looser ones on triples. The bases are jun-cc-pV(n+d)Z for H, B to F and Al to Cl, cc-pwCVnZ for the d block, and aug-cc-pwCVnZ less its highest diffuse shell for the heavier p block, with core potentials from Cu on. The d block's outer cores and the heavier p block's d shells are correlated, and other cores are frozen. On 14 small reactions of ours, the local approximation was 0.014 eV (0.6% of their mean size) from canonical CCSD(T) on average, and at most 0.04 eV (3%), and bound every complex a little too weakly.", "charges_and_bond_orders": "Charges, Wiberg's bond orders (both in intrinsic atomic orbitals) and frontier levels are ωB97M-V's in SMD. Atoms are numbered by their lines in that point's own structure, and angles are in degrees.", "free_energies": "A free energy adds to each method's energy the zero-point and thermal terms of a rigid rotor and harmonic oscillator, with Grimme's free-rotor entropy for soft modes, at 1 mol/L. Each state is the lowest arrangement that was found for it, with no symmetry number or entropy of conformers, so values are for one bond. Changes of conformer and of hydrogen bonds, the moves of protons away from an intermediate's centre or within the reactants' and products' complexes, and a metal's uptake of water are all taken to be fast.", "barriers_and_rates": "The barrier is the largest rise in free energy along the path, from the separate reactants, their complex, or any intermediate that is reached before that rise's top. B3LYP-D4, with estimated thermal terms, judges which minima off the path are so reached. But where such a minimum seemed deep enough to raise the barrier, and its way in lay within about 30 kJ/mol of that top, ωB97M-V at 25 °C settles it for all methods. Every method's barrier is along the path that is lowest by ωB97M-V, which needn't be its own lowest. Rates are Eyring's, with no tunnelling or recrossing. The continuum is that of pure water at 25 °C at every temperature, which is a rough stand-in for a hot or concentrated bath, and its own entropy is counted in the energy. Bringing molecules together costs a gas's entropy here, so a barrier from the separate reactants probably grows too fast with temperature, by roughly 15 kJ/mol in 100 K, and these rates give no reliable activation energy."}, "known_errors": "These calculations missed their check against measurements, in every method. On 31 measured rates of molecules in water, ωB97M-V's barriers are 13 kJ/mol (17%) off on average, which is over a hundredfold in rate. It orders 49 of 53 clearly different pairs of molecules' rates rightly, but its differences are about as far off as the measured ones are large. Against 19 etch rates of Si, Ge and their compounds, each taken as one site's barrier, it's 27 kJ/mol (30%) off, and orders only 16 of 21 clear pairs rightly, so it doesn't predict selectivities. Its 22 activation energies are 30 kJ/mol (51%) too low on average. No molecule tested an oxidation, fluoride's attack on Si, or any bond of Si or Ge but Si–O, and nothing tested HfO₂, ZrO₂, a low-k film or any III–V compound but AlN. For bonds of Ge, ωB97M-V rightly makes SiGe slower than Si in TMAH, but with a barrier 40 kJ/mol (46%) too high. That of Ge in H₂O₂ is 57 (83%) too high, which wrongly makes it slower than Si there, though it really etches far faster. In our own tests, three new searches in place of the one, with an earlier and less thorough way of following them up, moved 102 barriers by 4 kJ/mol (6%) on average, 13 of them by over 10, and by at most 26. Converging and vibrating the structures again in a triple-zeta basis on every atom moved 21 smaller cases' barriers by 1.2 kJ/mol (1.4%) on average, and by at most 4. The forces leave out the grid's response. Adding it, on a finer grid, moved 34 structures' free energies by 0.3 kJ/mol on average (0.4% of a typical barrier), and by at most 3.", "separate_reactants": {"about": "The zero of every level is the cluster alone at 1 mol/L, and the etchant together with its waters at 1 mol/L, each in the continuum. The etchant's waters are arranged as in a further search, for forms with fewer hydrogen bonds, whose softer vibrations lower the free energy. ", "cluster": {"centre": "Ge2", "centre's_charge": 0.05, "centre's_neighbours": [{"atoms": "Ge2–Si3", "group": "SiH₃, which leaves", "length_ang": 2.391, "bond_order": 1.0, "charge": 0.44}, {"atoms": "Ge2–Si1", "group": "SiH₃", "length_ang": 2.391, "bond_order": 1.0, "charge": 0.44, "angle_from_the_leaving_atom": 111}, {"atoms": "Ge2–H7", "group": "H", "length_ang": 1.545, "bond_order": 0.97, "charge": -0.07, "angle_from_the_leaving_atom": 109}, {"atoms": "Ge2–H8", "group": "H", "length_ang": 1.545, "bond_order": 0.97, "charge": -0.07, "angle_from_the_leaving_atom": 109}], "highest_filled_eV": -9.633, "lowest_empty_eV": 1.108}, "etchant_with_its_waters": {"molecules": "F⁻ + 6 H₂O", "highest_filled_eV": -11.14, "imaginary_modes_counted_as_real_per_cm": ["4i"]}}, "mechanism": "direct: no adduct of the new group was found to lie on the path", "lowest_path_found": [{"point": "the reactants' complex", "molecules": "GeSi₂H₈ + F⁻ + 6 H₂O", "free_energy_at_25_C_kJ_per_mol": {"ωB97M-V": 37.6, "PBE0-D3(BJ)": 32.7, "r²SCAN-D4": 34.8, "LC-ωPBE-D3(BJ)": 36.9, "ωB97M-V in C-PCM": 45.1}, "energy_without_thermal_terms_by_ωB97M-V_kJ_per_mol": -31.2, "centre": "Ge2", "centre's_charge": 0.05, "centre's_neighbours": [{"atoms": "Ge2–Si3", "group": "SiH₃, which leaves", "length_ang": 2.391, "bond_order": 1.0, "charge": 0.44}, {"atoms": "Ge2–Si1", "group": "SiH₃", "length_ang": 2.392, "bond_order": 1.0, "charge": 0.43, "angle_from_the_leaving_atom": 111}, {"atoms": "Ge2–H14", "group": "H", "length_ang": 1.546, "bond_order": 0.97, "charge": -0.07, "angle_from_the_leaving_atom": 109}, {"atoms": "Ge2–H15", "group": "H", "length_ang": 1.543, "bond_order": 0.96, "charge": -0.07, "angle_from_the_leaving_atom": 110}]}, {"point": "held point 1", "what": "No lower saddle was found for this part, in which Ge2–F4 forms and Ge2–Si3 breaks. In its place this is the structure relaxed with Ge2–Si3 held apart, from which DFT falls to the bonded side when it's let go.", "force_left_on_that_bond_eV_per_ang": 0.13, "free_energy_at_25_C_kJ_per_mol": {"ωB97M-V": 177.8, "PBE0-D3(BJ)": 178.4, "r²SCAN-D4": 180.2, "LC-ωPBE-D3(BJ)": 195.7, "ωB97M-V in C-PCM": 170.8}, "energy_without_thermal_terms_by_ωB97M-V_kJ_per_mol": 111.0, "centre": "Ge2", "centre's_charge": 0.69, "centre's_neighbours": [{"atoms": "Ge2–Si3", "group": "SiH₃, which leaves", "length_ang": 4.306, "bond_order": 0.03, "charge": -0.3}, {"atoms": "Ge2–Si1", "group": "SiH₃", "length_ang": 2.395, "bond_order": 0.97, "charge": 0.42, "angle_from_the_leaving_atom": 62}, {"atoms": "Ge2–F4", "group": "F", "length_ang": 1.839, "bond_order": 0.55, "charge": -0.59, "hydrogen_bonds_accepted": 1, "angle_from_the_leaving_atom": 163}, {"atoms": "Ge2–H14", "group": "H", "length_ang": 1.538, "bond_order": 0.95, "charge": -0.08, "angle_from_the_leaving_atom": 93}, {"atoms": "Ge2–H15", "group": "H", "length_ang": 1.528, "bond_order": 0.94, "charge": -0.09, "angle_from_the_leaving_atom": 79}]}, {"point": "intermediate 1", "what": "an intermediate with the bond broken and a new group on the centre", "molecules": "GeSiH₅F + SiH₃⁻ + 6 H₂O", "free_energy_at_25_C_kJ_per_mol": {"ωB97M-V": 177.7, "PBE0-D3(BJ)": 176.6, "r²SCAN-D4": 180.2, "LC-ωPBE-D3(BJ)": 197.9, "ωB97M-V in C-PCM": 172.8}, "energy_without_thermal_terms_by_ωB97M-V_kJ_per_mol": 104.7, "centre": "Ge2", "centre's_charge": 0.64, "centre's_neighbours": [{"atoms": "Ge2–Si3", "group": "SiH₃, which leaves", "length_ang": 3.491, "bond_order": 0.07, "charge": -0.23}, {"atoms": "Ge2–Si1", "group": "SiH₃", "length_ang": 2.388, "bond_order": 0.97, "charge": 0.45, "angle_from_the_leaving_atom": 88}, {"atoms": "Ge2–F4", "group": "F", "length_ang": 1.872, "bond_order": 0.5, "charge": -0.61, "hydrogen_bonds_accepted": 1, "angle_from_the_leaving_atom": 161}, {"atoms": "Ge2–H14", "group": "H", "length_ang": 1.537, "bond_order": 0.94, "charge": -0.08, "angle_from_the_leaving_atom": 90}, {"atoms": "Ge2–H15", "group": "H", "length_ang": 1.531, "bond_order": 0.94, "charge": -0.09, "angle_from_the_leaving_atom": 62}]}, {"point": "held point 2", "what": "No lower saddle was found for this part, in which Ge2–O8 forms. In its place this is the structure relaxed with Ge2–O8 held apart, from which DFT falls to the bonded side when it's let go.", "force_left_on_that_bond_eV_per_ang": 0.12, "free_energy_at_25_C_kJ_per_mol": {"ωB97M-V": 180.1, "PBE0-D3(BJ)": 182.4, "r²SCAN-D4": 183.5, "LC-ωPBE-D3(BJ)": 198.6, "ωB97M-V in C-PCM": 174.0}, "energy_without_thermal_terms_by_ωB97M-V_kJ_per_mol": 114.8, "centre": "Ge2", "centre's_charge": 0.7, "centre's_neighbours": [{"atoms": "Ge2–Si3", "group": "SiH₃, which leaves", "length_ang": 4.87, "bond_order": 0, "charge": -0.3}, {"atoms": "Ge2–Si1", "group": "SiH₃", "length_ang": 2.396, "bond_order": 0.97, "charge": 0.42, "angle_from_the_leaving_atom": 54}, {"atoms": "Ge2–F4", "group": "F", "length_ang": 1.835, "bond_order": 0.56, "charge": -0.59, "hydrogen_bonds_accepted": 1, "angle_from_the_leaving_atom": 68}, {"atoms": "Ge2–O8", "group": "OH₂", "length_ang": 3.456, "bond_order": 0, "charge": -0.83, "hydrogen_bonds_accepted": 0, "angle_from_the_leaving_atom": 105}, {"atoms": "Ge2–H14", "group": "H", "length_ang": 1.539, "bond_order": 0.95, "charge": -0.08, "angle_from_the_leaving_atom": 158}, {"atoms": "Ge2–H15", "group": "H", "length_ang": 1.532, "bond_order": 0.94, "charge": -0.09, "angle_from_the_leaving_atom": 89}]}, {"point": "intermediate 2", "what": "an intermediate with the bond broken and a new group on the centre", "molecules": "GeSiH₇OF + SiH₃⁻ + 5 H₂O", "free_energy_at_25_C_kJ_per_mol": {"ωB97M-V": 172.1, "PBE0-D3(BJ)": 176.5, "r²SCAN-D4": 175.5, "LC-ωPBE-D3(BJ)": 192.3, "ωB97M-V in C-PCM": 162.8}, "energy_without_thermal_terms_by_ωB97M-V_kJ_per_mol": 101.9, "centre": "Ge2", "centre's_charge": 0.67, "centre's_neighbours": [{"atoms": "Ge2–Si3", "group": "SiH₃, which leaves", "length_ang": 4.967, "bond_order": 0, "charge": -0.3}, {"atoms": "Ge2–Si1", "group": "SiH₃", "length_ang": 2.385, "bond_order": 0.98, "charge": 0.42, "angle_from_the_leaving_atom": 52}, {"atoms": "Ge2–F4", "group": "F", "length_ang": 1.89, "bond_order": 0.47, "charge": -0.62, "hydrogen_bonds_accepted": 1, "angle_from_the_leaving_atom": 72}, {"atoms": "Ge2–O8", "group": "OH₂", "length_ang": 2.482, "bond_order": 0.18, "charge": -0.76, "hydrogen_bonds_accepted": 0, "angle_from_the_leaving_atom": 108}, {"atoms": "Ge2–H14", "group": "H", "length_ang": 1.535, "bond_order": 0.95, "charge": -0.09, "angle_from_the_leaving_atom": 162}, {"atoms": "Ge2–H15", "group": "H", "length_ang": 1.528, "bond_order": 0.94, "charge": -0.09, "angle_from_the_leaving_atom": 82}]}, {"point": "saddle 1", "what": "Between the two ends of its descents, H30 moves from O10 to Si3.", "unstable_mode_per_cm": "988i", "that_mode_mostly_changes": ["O10–H30", "Si3–H30"], "free_energy_at_25_C_kJ_per_mol": {"ωB97M-V": 177.8, "PBE0-D3(BJ)": 176.2, "r²SCAN-D4": 169.4, "LC-ωPBE-D3(BJ)": 192.0, "ωB97M-V in C-PCM": 168.6}, "energy_without_thermal_terms_by_ωB97M-V_kJ_per_mol": 116.5, "centre": "Ge2", "centre's_charge": 0.65, "centre's_neighbours": [{"atoms": "Ge2–Si3", "group": "SiH₃, which leaves", "length_ang": 4.15, "bond_order": 0, "charge": -0.05}, {"atoms": "Ge2–Si1", "group": "SiH₃", "length_ang": 2.385, "bond_order": 0.97, "charge": 0.43, "angle_from_the_leaving_atom": 74}, {"atoms": "Ge2–F4", "group": "F", "length_ang": 1.985, "bond_order": 0.37, "charge": -0.66, "hydrogen_bonds_accepted": 1, "angle_from_the_leaving_atom": 133}, {"atoms": "Ge2–O10", "group": "OH₂", "length_ang": 2.178, "bond_order": 0.33, "charge": -0.75, "hydrogen_bonds_accepted": 1, "angle_from_the_leaving_atom": 46}, {"atoms": "Ge2–H14", "group": "H", "length_ang": 1.533, "bond_order": 0.94, "charge": -0.09, "angle_from_the_leaving_atom": 134}, {"atoms": "Ge2–H15", "group": "H", "length_ang": 1.528, "bond_order": 0.94, "charge": -0.1, "angle_from_the_leaving_atom": 62}], "other_changing_bonds": [{"atoms": "Si3–H30", "length_ang": 1.891, "bond_order": 0.49}, {"atoms": "O10–H30", "length_ang": 1.191, "bond_order": 0.44}]}, {"point": "the products' complex", "molecules": "GeSiH₆OF⁻ + SiH₄ + 5 H₂O", "free_energy_at_25_C_kJ_per_mol": {"ωB97M-V": 59.6, "PBE0-D3(BJ)": 77.9, "r²SCAN-D4": 66.8, "LC-ωPBE-D3(BJ)": 69.4, "ωB97M-V in C-PCM": 54.6}, "energy_without_thermal_terms_by_ωB97M-V_kJ_per_mol": -5.0, "centre": "Ge2", "centre's_charge": 0.64, "centre's_neighbours": [{"atoms": "Ge2–Si3", "group": "SiH₄, which leaves", "length_ang": 4.313, "bond_order": 0, "charge": 0.57}, {"atoms": "Ge2–Si1", "group": "SiH₃", "length_ang": 2.384, "bond_order": 0.97, "charge": 0.39}, {"atoms": "Ge2–F4", "group": "F", "length_ang": 2.43, "bond_order": 0.15, "charge": -0.69, "hydrogen_bonds_accepted": 2}, {"atoms": "Ge2–O7", "group": "OH", "length_ang": 1.899, "bond_order": 0.61, "charge": -0.89, "hydrogen_bonds_accepted": 1}, {"atoms": "Ge2–H14", "group": "H", "length_ang": 1.539, "bond_order": 0.94, "charge": -0.1}, {"atoms": "Ge2–H15", "group": "H", "length_ang": 1.532, "bond_order": 0.95, "charge": -0.1}]}], "barrier": {"at_25_C_kJ_per_mol": {"ωB97M-V": 180.1, "PBE0-D3(BJ)": 182.4, "r²SCAN-D4": 183.5, "LC-ωPBE-D3(BJ)": 198.6, "ωB97M-V in C-PCM": 174.0}, "range_over_the_methods_kJ_per_mol": 24.6, "that_range_as_percent_of_ωB97M-V's_barrier": 14, "by_ωB97M-V_it_runs": "from the separate reactants to held point 2", "its_parts_by_ωB97M-V_kJ_per_mol": {"energy_in_a_vacuum": 73.5, "the_continuum": 41.3, "zero_point_energy": 4.9, "thermal_enthalpy": -2.9, "minus_T_times_entropy": 63.4}, "the_same_rise_by_the_structures'_B3LYP-D4_kJ_per_mol": 193.3}, "rates": [{"celsius": 25, "barrier_by_ωB97M-V_kJ_per_mol": 180.1, "log10_of_the_rate_per_second_with_1_mol_per_L_of_etchant": {"ωB97M-V": -18.8, "PBE0-D3(BJ)": -19.2, "r²SCAN-D4": -19.4, "LC-ωPBE-D3(BJ)": -22.0, "ωB97M-V in C-PCM": -17.7}, "log10_of_the_dilute_rate_constant_from_the_separate_reactants_by_ωB97M-V_L_per_mol_s": -18.8}, {"celsius": 80, "barrier_by_ωB97M-V_kJ_per_mol": 191.5, "log10_of_the_rate_per_second_with_1_mol_per_L_of_etchant": {"ωB97M-V": -15.5, "PBE0-D3(BJ)": -15.8, "r²SCAN-D4": -16.0, "LC-ωPBE-D3(BJ)": -18.2, "ωB97M-V in C-PCM": -14.6}}], "another_path": {"mechanism": "direct: no adduct of the new group was found to lie on the path", "points": ["the reactants' complex", "held point 1", "intermediate 1", {"point": "saddle 2", "what": "Between the two ends of its descents, H21 moves from O6 to Si3.", "unstable_mode_per_cm": "1372i", "that_mode_mostly_changes": ["O6–H21", "Si3–H21"], "free_energy_at_25_C_kJ_per_mol": {"ωB97M-V": 193.7, "PBE0-D3(BJ)": 189.2, "r²SCAN-D4": 182.8, "LC-ωPBE-D3(BJ)": 206.4, "ωB97M-V in C-PCM": 185.4}, "energy_without_thermal_terms_by_ωB97M-V_kJ_per_mol": 139.3, "centre": "Ge2", "centre's_charge": 0.67, "centre's_neighbours": [{"atoms": "Ge2–Si3", "group": "SiH₃, which leaves", "length_ang": 3.726, "bond_order": 0.03, "charge": 0.09}, {"atoms": "Ge2–Si1", "group": "SiH₃", "length_ang": 2.393, "bond_order": 0.97, "charge": 0.43, "angle_from_the_leaving_atom": 80}, {"atoms": "Ge2–F4", "group": "F", "length_ang": 1.847, "bond_order": 0.54, "charge": -0.59, "hydrogen_bonds_accepted": 1, "angle_from_the_leaving_atom": 168}, {"atoms": "Ge2–H14", "group": "H", "length_ang": 1.536, "bond_order": 0.95, "charge": -0.08, "angle_from_the_leaving_atom": 88}, {"atoms": "Ge2–H15", "group": "H", "length_ang": 1.531, "bond_order": 0.94, "charge": -0.09, "angle_from_the_leaving_atom": 67}], "other_changing_bonds": [{"atoms": "Si3–H21", "length_ang": 1.791, "bond_order": 0.62}, {"atoms": "O6–H21", "length_ang": 1.305, "bond_order": 0.34}], "other_imaginary_modes_counted_as_real_per_cm": ["13i"]}, "the products' complex"], "barrier_at_25_C_kJ_per_mol": {"ωB97M-V": 193.7, "PBE0-D3(BJ)": 189.2, "r²SCAN-D4": 182.8, "LC-ωPBE-D3(BJ)": 206.4, "ωB97M-V in C-PCM": 185.4}}, "net_reaction": {"about": "That bond's reaction with the neutral reagent, between separate molecules in the continuum with no explicit water, each at 1 mol/L but for water, which is pure. Against eight measured equilibria, ωB97M-V's net reactions are 28 kJ/mol (109%) too favourable for the four in which HF replaces a borate's OH, and 6 (47%) off on average for the rest. Against the NBS tables (Wagman et al., J. Phys. Chem. Ref. Data 11, Suppl. 2, 1982), ωB97M-V in SMD hydrates a lone HF 14 kJ/mol (43%) too weakly, and a water 4 kJ/mol (16%) too strongly, which by itself makes the side with HF too high.", "smiles": "F + [SiH3][GeH2][SiH3] >> [F][GeH2][SiH3] + [SiH4]", "free_energy_at_25_C_kJ_per_mol": {"ωB97M-V": -35.2, "PBE0-D3(BJ)": -17.0, "r²SCAN-D4": -30.0, "LC-ωPBE-D3(BJ)": -25.3, "CCSD(T)": -23.0, "ωB97M-V in C-PCM": -32.1}, "energy_without_thermal_terms_by_ωB97M-V_kJ_per_mol": -26.7}, "other_saddles_or_held_points": {"about": "These are the structures' own B3LYP-D4 energies, with no thermal terms, above the reactants' complex. None is on the paths above.", "list": [{"between": ["the reactants' complex", "intermediate 2"], "is_a_saddle": true, "energy_kJ_per_mol": 158.4, "changing_bonds_ang": ["Ge–Si 3.94", "Ge–F 1.85", "Ge–O 3.27"]}]}, "starts_in_the_search": 9196, "doubts": ["Some of these results are doubtful; see the notes after them."], "series": ["Ge–SiH₃, with H or SiH₃ on the centre, in which what changes is the number of SiH₃ groups on the centre", "Ge(SiH₃)–SiH₃, with H or OH on the centre, in which what changes is the number of OH groups on the centre", "Ge(SiH₃)–SiH₃, with H or F on the centre, in which what changes is the number of F groups on the centre", "MH₂ with two M′H₃ groups, one of which leaves, in which what changes is the elements M and M′", "GeH₂(SiH₃)–SiH₃ with each etchant"], "structures_ang": {"the separate cluster": ["Si -1.481 -1.152 -0.720", "Ge -0.502 0.791 0.270", "Si 1.864 0.550 0.514", "H -1.223 -2.344 0.131", "H -2.951 -0.991 -0.875", "H -0.888 -1.396 -2.061", "H -0.806 2.025 -0.609", "H -1.141 1.042 1.655", "H 2.465 1.764 1.126", "H 2.170 -0.618 1.382", "H 2.494 0.328 -0.813"], "the reactants' complex": ["Si 2.484 1.409 0.253", "Ge 2.205 -0.817 1.081", "Si 1.501 -0.810 3.366", "F -1.130 1.312 -1.546", "O -1.490 0.619 0.937", "O -1.652 -2.102 1.005", "O 0.153 -0.756 -2.501", "O -3.413 0.044 -2.166", "O -0.224 3.753 -1.775", "O -1.997 -2.403 -1.764", "H 2.677 1.418 -1.220", "H 3.676 2.028 0.891", "H 1.296 2.237 0.584", "H 3.550 -1.570 0.967", "H 1.179 -1.586 0.222", "H 2.567 -0.228 4.223", "H 1.210 -2.187 3.844", "H 0.273 0.014 3.520", "H -0.779 1.004 1.470", "H -1.312 0.914 0.002", "H -0.753 -2.442 1.134", "H -1.548 -1.116 1.015", "H 0.862 -0.965 -1.874", "H -0.279 0.062 -2.132", "H -2.620 0.595 -1.963", "H -3.071 -0.869 -2.055", "H -0.560 2.823 -1.679", "H 0.313 3.899 -0.983", "H -1.917 -2.367 -0.783", "H -1.200 -1.916 -2.076"], "held point 1": ["Si 0.022 2.928 -0.522", "Ge -1.602 1.183 -0.286", "Si 1.605 0.565 -3.092", "F -2.584 1.677 1.189", "O 1.263 0.723 2.447", "O 1.869 -0.681 0.192", "O -1.703 -2.323 2.206", "O 0.176 -2.855 0.232", "O -1.312 0.189 3.228", "O -0.668 -1.841 -2.220", "H 0.118 3.333 -1.944", "H 1.345 2.506 -0.013", "H -0.467 4.083 0.278", "H -2.682 1.122 -1.381", "H -1.120 -0.206 0.129", "H 2.407 -0.299 -4.060", "H 2.728 1.513 -2.691", "H 0.942 1.464 -4.127", "H 1.915 0.424 3.098", "H 1.490 0.235 1.612", "H 1.625 -0.284 -0.676", "H 1.300 -1.489 0.250", "H -1.566 -1.424 2.605", "H -0.218 -2.576 -0.627", "H -1.629 -2.942 2.948", "H -0.508 -2.663 0.916", "H -1.851 0.765 2.655", "H -0.378 0.387 2.964", "H -0.490 -2.425 -2.974", "H -0.025 -1.089 -2.333"], "intermediate 1": ["Si 2.074 -1.271 -3.037", "Ge 0.238 -1.099 -1.520", "Si 0.254 2.351 -2.054", "F 0.292 -2.758 -0.654", "O -2.983 -0.218 0.487", "O -1.707 2.236 0.621", "O -0.210 1.395 2.849", "O -1.627 -1.011 2.806", "O 2.065 -0.015 2.010", "O 0.649 -2.380 2.053", "H 1.623 -0.908 -4.403", "H 2.590 -2.665 -3.045", "H 3.152 -0.352 -2.603", "H -1.193 -1.167 -2.076", "H 0.375 -0.194 -0.292", "H 1.754 2.275 -1.786", "H 0.351 2.971 -3.446", "H 0.138 0.895 -2.570", "H -2.668 -0.653 -0.320", "H -2.565 0.677 0.468", "H -1.158 2.405 -0.206", "H -2.262 3.026 0.720", "H -0.665 1.757 2.056", "H 0.624 0.993 2.512", "H -2.147 -0.849 1.985", "H -1.156 -0.155 2.941", "H 2.225 0.186 1.075", "H 1.616 -0.899 1.999", "H -0.209 -1.965 2.320", "H 0.529 -2.603 1.108"], "held point 2": ["Si -0.196 0.739 2.630", "Ge -1.226 -1.080 1.459", "Si -0.713 3.470 -0.200", "F -2.798 -0.414 0.786", "O 1.439 0.971 -1.245", "O -2.144 0.751 -1.662", "O -0.189 -0.693 -2.834", "O 1.908 -1.989 2.599", "O 1.044 -2.908 -1.757", "O 2.488 -1.283 0.014", "H 0.036 0.312 4.032", "H 1.086 1.112 1.995", "H -1.130 1.890 2.625", "H -1.736 -2.234 2.342", "H -0.544 -1.599 0.189", "H -0.722 4.697 -1.108", "H -1.935 3.838 0.634", "H 0.346 3.963 0.781", "H 0.741 1.585 -0.907", "H 0.961 0.422 -1.905", "H -1.609 1.497 -1.275", "H -2.509 0.305 -0.872", "H -0.978 -0.227 -2.443", "H -0.274 -0.605 -3.795", "H 2.093 -1.728 1.662", "H 1.477 -2.854 2.530", "H 0.527 -2.168 -2.156", "H 0.393 -3.424 -1.258", "H 2.132 -0.416 -0.290", "H 2.030 -1.930 -0.571"], "intermediate 2": ["Si -0.258 0.724 2.655", "Ge -1.123 -1.182 1.512", "Si -0.517 3.418 -0.261", "F -2.815 -0.544 0.966", "O 1.306 0.726 -1.384", "O -2.318 0.741 -1.409", "O -0.579 -0.827 -2.771", "O 1.104 -2.052 2.179", "O 1.107 -2.918 -1.851", "O 2.488 -1.244 0.011", "H 1.059 1.102 2.092", "H -1.197 1.867 2.564", "H -0.085 0.359 4.086", "H -1.622 -2.365 2.353", "H -0.617 -1.557 0.119", "H -0.440 4.592 -1.236", "H -1.680 3.941 0.575", "H 0.605 3.868 0.669", "H 0.698 1.410 -1.002", "H 0.716 0.186 -1.958", "H -1.696 1.452 -1.101", "H -2.589 0.290 -0.581", "H -1.292 -0.305 -2.311", "H -0.696 -0.660 -3.718", "H 1.689 -1.791 1.421", "H 1.075 -3.021 2.156", "H 0.479 -2.237 -2.169", "H 1.665 -2.436 -1.206", "H 2.087 -0.440 -0.420", "H 3.445 -1.097 0.018"], "saddle 1": ["Si -3.031 0.849 -1.375", "Ge -0.681 0.996 -0.994", "Si -2.241 -1.011 2.287", "F -0.308 0.451 -2.865", "O 1.241 -1.694 -2.889", "O 3.100 1.344 -0.320", "O 1.539 -1.575 1.798", "O 2.864 -1.358 -0.660", "O 1.647 1.173 2.068", "O -0.926 1.508 1.109", "H -3.365 1.481 -2.678", "H -3.811 1.519 -0.305", "H -3.424 -0.583 -1.434", "H 0.083 2.314 -1.162", "H 0.092 -0.208 -0.460", "H -1.313 -2.208 2.162", "H -3.484 -1.579 1.637", "H -2.616 -1.125 3.750", "H 0.668 -0.888 -2.940", "H 1.771 -1.681 -3.700", "H 2.472 1.763 -0.929", "H 3.031 0.373 -0.515", "H 1.548 -0.599 1.967", "H 2.264 -1.507 -1.428", "H 0.597 -1.814 1.795", "H 2.326 -1.537 0.145", "H 0.728 1.391 1.785", "H 2.189 1.318 1.258", "H -1.469 2.297 1.276", "H -1.492 0.592 1.618"], "the products' complex": ["Si -0.822 0.753 0.380", "Ge 0.900 0.582 -1.260", "Si 0.710 4.463 0.610", "F 1.701 -0.856 0.529", "O -1.793 -2.263 -1.739", "O 0.353 -2.992 -0.208", "O 0.230 1.563 -2.741", "O 1.060 -1.279 2.981", "O -0.537 -3.438 2.433", "O -1.869 -0.075 -3.524", "H -1.976 1.528 -0.154", "H -0.300 1.485 1.564", "H -1.318 -0.572 0.821", "H 2.207 1.334 -0.953", "H 1.103 -0.728 -2.028", "H -0.320 4.630 1.664", "H 0.113 3.766 -0.556", "H 1.203 5.797 0.183", "H -2.499 -2.097 -1.097", "H -1.003 -2.498 -1.184", "H 0.892 -2.189 0.025", "H -0.007 -3.279 0.660", "H -0.040 2.456 -2.476", "H 1.840 3.662 1.138", "H 1.356 -1.080 2.043", "H 1.869 -1.493 3.467", "H 0.050 -2.695 2.728", "H -0.172 -4.229 2.856", "H -1.779 -0.814 -2.883", "H -1.152 0.557 -3.280"], "saddle 2": ["Si 2.440 -0.768 -2.057", "Ge 0.160 -1.382 -1.667", "Si -0.226 2.261 -2.351", "F 0.260 -3.084 -0.957", "O -3.031 0.157 0.665", "O -1.333 2.208 0.538", "O 0.331 1.205 2.303", "O -1.400 -0.969 2.631", "O 2.232 -0.765 1.688", "O 0.382 -2.908 1.819", "H 2.670 -0.668 -3.520", "H 3.325 -1.815 -1.488", "H 2.722 0.537 -1.416", "H -0.721 -1.642 -2.899", "H -0.585 -0.643 -0.552", "H 1.072 2.965 -2.659", "H -1.123 2.746 -3.466", "H 0.095 0.859 -2.849", "H -2.893 -0.328 -0.162", "H -2.435 0.962 0.587", "H -0.862 2.286 -0.677", "H -1.703 3.088 0.714", "H 0.504 1.845 3.009", "H -0.279 1.669 1.644", "H -2.045 -0.682 1.942", "H -0.765 -0.218 2.657", "H 1.611 -0.025 1.865", "H 1.662 -1.563 1.731", "H -0.334 -2.272 2.068", "H 0.270 -3.057 0.860"]}, "notes_on_the_results": {"doubts": ["The highest point of the climb is held point 2, and no saddle, so the barrier is only a rough one."]}, "run_times": ["search by a learned potential (OrbMol-v2) plus a model of solvation (30 atoms): 696 s on 32 vCPUs (AMD EPYC).", "convergence of saddles, with the descents to their ends, by B3LYP-D4 in C-PCM water, in PySCF, 5 runs (30 atoms): 628 to 1,485 s each on 8 vCPUs (AMD EPYC).", "relaxation of the lowest candidates by B3LYP-D4 in C-PCM water, in PySCF, 5 runs (30 atoms): 44 to 679 s each on 8 vCPUs (AMD EPYC, Intel Xeon).", "vibrations by B3LYP-D4 in C-PCM water, in PySCF, 8 runs (30 atoms): 559 to 977 s each on 32 vCPUs (AMD EPYC, Intel Xeon).", "def2-TZVPD single points in PySCF, in four functionals in SMD water, and in ωB97M-V also in C-PCM and a vacuum, 14 runs (2 to 30 atoms): 11 to 1,616 s each on 4 vCPUs (AMD EPYC, Intel Xeon).", "search by a learned potential (OrbMol-v2) plus a model of solvation, 2 runs (11 to 19 atoms): 19 to 645 s each on 16 vCPUs (AMD EPYC).", "relaxation of the lowest candidates by B3LYP-D4 in C-PCM water, in PySCF, 5 runs (2 to 19 atoms): 12 to 289 s each on 4 vCPUs (AMD EPYC).", "vibrations by B3LYP-D4 in C-PCM water, in PySCF, 4 runs (2 to 11 atoms): 7 to 152 s each on 4 vCPUs (AMD EPYC, Intel Xeon).", "vibrations by B3LYP-D4 in C-PCM water, in PySCF (19 atoms): 385 s on 16 vCPUs (AMD EPYC).", "search by a learned potential (OrbMol-v2) plus a model of solvation, 3 runs (2 to 8 atoms): 11 to 25 s each on 4 vCPUs (AMD EPYC)."]}